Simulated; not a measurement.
{"formula": "GaAl3As4", "space_group": "P-43m", "property": "self-trapping of a carrier as a small polaron", "of": {"carrier": "electron"}, "method": {"name": "r²SCAN supercell at one k-point, searched from several distortions in PBEsol, with the carrier's self-interaction avoided by taking its energy from an orbital of the distorted, neutral cell and its forces from a run with a twentieth of it", "program": "VASP 6.6.1, with our DFT code for the permittivities", "known_error": "In 34 cases in oxides and halides, of which only three were free holes, it agreed with measurement on whether a carrier traps itself."}, "notes": ["A starting distortion around a single atom was calculated for Ga and Al, and for no other element.", "The remaining notes are on the crystal's structure and ground state.", "The gap in r²SCAN is typically 20 to 30% too narrow, by our tests."], "values": {"trapping_energy_eV": 0.0}, "structure": {"cell": {"a": 5.677}, "sites": [["Ga", "1a", 0, 0, 0], ["Al", "3c", 0, 0.5, 0.5], ["As", "4e", 0.2504, 0.2504, 0.2504]], "relaxed_in": "r²SCAN", "starting_structure": "an ordered model of a disordered alloy, made by putting other elements into a structure from the Materials Project or the Crystallography Open Database and relaxing it with the learned potential PET-OMat"}, "ground_state": {"method": "r²SCAN", "program": "our DFT code", "energy_above_hull_meV_per_atom": 3, "magnetic_order": "none"}, "notes_on_the_results": {"notes": ["The supercell has 48 atoms, and its images lie 9.8 Å apart. In that cell, at one mean-value k-point, away from Γ, VASP relaxed two starting distortions with PBEsol, in which none bound the electron, and then the likeliest of them with r²SCAN. In r²SCAN, at that k-point, the undistorted cell's lowest empty orbital is 37% on Ga, 36% on As and 27% on Al, counting only what lies within spheres about the atoms, which would miss much of it if it is s-like.", "No self-trapped electron was found. From the likeliest starting structure it spread too far to count as localised in both functionals, even when the forces that it exerts on the atoms were artificially increased. So the trapping energy is given as 0. A large polaron, wider than the cell, isn't ruled out."]}, "run_times": {"this_property": ["Our DFT code, r²SCAN single point (8 atoms, 54 k-points): 6 s on 4 vCPUs (AMD EPYC).", "Our DFT code, r²SCAN DFPT Γ-point phonons, permittivity and Born charges with their ground state (8 atoms, 5×5×5 k-mesh, 5×5×5 k-mesh for the density and further k-points of its own for the field's response): 24 s on 16 vCPUs (AMD EPYC)."]}}